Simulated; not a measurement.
{"formula": "TiIrCuSn", "space_group": "F-43m", "property": "orbital make-up of the electronic states", "method": {"name": "r²SCAN, with Löwdin's projections of the states", "program": "our DFT code", "known_error": "In our tests on 61 crystals, our DFT code and VASP agreed within 0.05 eV on a centre and 1 point on a share nine times in ten, but another choice of orbitals often changes a share by 10 to 60% of itself, and typically moves a centre by 0.1 eV, or by 0.3 for an early metal's d and 0.7 for a metal's p."}, "notes": ["Our DFT code projects the states on free atoms' orbitals, made orthogonal by Löwdin's method, and our own script averages over energy, so counts and shares are approximate.", "A shell's centre is the mean energy of the middle 80% of its filled states, over all its element's atoms, and its marks are the means around their 10% and 90% points. Its count includes its share of the bonds, so a formally empty shell has one too.", "Energies are from the valence-band top, and states are counted down to −12 eV, or −17 for Ti 3d, Sn 5s and Sn 5p. A shell may have gaps between its marks, so its centre is a mean and needn't be a level. Weight in a distant band can pull a mark far out, and the centre too.", "The shares of the highest filled and the lowest empty state are means over any states that are degenerate with them. Those within 0.3 eV can differ, since a flatter band nearby can outweigh that state.", "The rest of the states lies in shells that aren't named, such as most elements' outer s, or in no orbital, as between the atoms. Most metals' empty p shells aren't projected on, so their neighbours' counts and shares take in part of that weight.", "These states are calculated without spin–orbit coupling, which would split Ir 5d and Sn 5p.", "The remaining notes are on the crystal's structure and ground state.", "In an intermetallic compound, boride, carbide or silicide of a transition metal, the gap in r²SCAN can be too wide as well as too narrow."], "structure": {"cell": {"a": 6.284}, "sites": [["Ti", "4a", 0, 0, 0], ["Ir", "4c", 0.25, 0.25, 0.25], ["Cu", "4d", 0.75, 0.75, 0.75], ["Sn", "4b", 0.5, 0.5, 0.5]], "relaxed_in": "r²SCAN", "starting_structure": "a calculated one from the Open Quantum Materials Database"}, "values": {"filled_shells": {"Ti 3d": {"electrons_per_atom": 2.9, "centre_eV": -2.18, "lower_mark_eV": -5.3, "upper_mark_eV": -0.2}, "Ir 5d": {"electrons_per_atom": 8.2, "centre_eV": -3.19, "lower_mark_eV": -5.2, "upper_mark_eV": -1.4}, "Cu 3d": {"electrons_per_atom": 9.8, "centre_eV": -3.3, "lower_mark_eV": -4.3, "upper_mark_eV": -2.0}, "Sn 5s": {"electrons_per_atom": 1.3, "centre_eV": -8.98, "lower_mark_eV": -10.4, "upper_mark_eV": -3.9}, "Sn 5p": {"electrons_per_atom": 3.2, "centre_eV": -4.26, "lower_mark_eV": -6.6, "upper_mark_eV": -0.8}}, "shares_within_0.3_eV_of_the_valence_band_top_percent": {"Ti 3d": 52, "Sn 5p": 15, "Ir 5d": 14, "Cu 3d": 12, "Sn 5s": 1, "the rest": 6}, "shares_within_0.3_eV_of_the_conduction_band_bottom_percent": {"Ti 3d": 40, "Ir 5d": 38, "Sn 5p": 7, "Sn 5s": 1, "the rest": 13}, "shares_of_the_highest_filled_state_percent": {"Ti 3d": 69, "Cu 3d": 14, "Sn 5p": 10, "Ir 5d": 1, "the rest": 5}, "shares_of_the_lowest_empty_state_percent": {"Ir 5d": 55, "Ti 3d": 28, "Sn 5p": 3, "the rest": 14}}, "ground_state": {"method": "r²SCAN", "program": "our DFT code", "energy_above_hull_meV_per_atom": 107, "magnetic_order": "none"}, "run_times": {"this_property": ["Our DFT code, r²SCAN single point with density of states (4 atoms, 8×8×8 k-mesh, 15×15×15 k-mesh for the density of states): 23 s on 4 vCPUs (Intel Xeon)."]}}